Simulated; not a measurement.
{"formula": "Ta2VMn", "space_group": "P4/mmm", "property": "plasma frequency and Fermi velocity", "method": {"name": "r²SCAN", "program": "The DFT code and BoltzTraP2 26.3.1", "known_error": "In our tests on 28 metals, its plasma frequencies missed the measured ones by 13% in the median and were mostly too high, most of all in the magnets Fe and FeSn, at 1.7 and 2.6 times the measured."}, "notes": ["BoltzTraP2 interpolated the bands from 168 irreducible k-points. The sums over the Fermi surface are at 300 K, without spin–orbit coupling. The plasma frequency is Drude's, unscreened. All electrons are taken to have one mean free path λ, which isn't calculated. Correlations that make electrons heavier are left out.", "These are the figures of the magnetic order that is given, and can change much with that order.", "The remaining notes are on the crystal's structure and ground state.", "r²SCAN can give a metal moments that are too large, or that the real one lacks, and can choose the wrong order."], "structure": {"cell": {"a": 3.077, "c": 6.344}, "sites": [["Ta", "2g", 0, 0, 0.262], ["V", "1c", 0.5, 0.5, 0], ["Mn", "1d", 0.5, 0.5, 0.5]], "relaxed_in": "r²SCAN", "starting_structure": "a calculated one from the Alexandria database"}, "values": {"plasma_frequency_eV": 4.72, "rms_fermi_velocity_1e5_m_per_s": 4.29, "resistivity_times_mean_free_path_1e-16_ohm_m2": 10.3, "lowest_plasma_frequency_eV": 4.4, "highest_plasma_frequency_eV": 4.88, "resistivity_times_mean_free_path_along_best_axis_1e-16_ohm_m2": 9.93, "resistivity_times_mean_free_path_along_worst_axis_1e-16_ohm_m2": 11.0}, "ground_state": {"method": "r²SCAN", "program": "dft", "energy_above_hull_meV_per_atom": 82, "magnetic_order": "antiferromagnetic"}, "notes_on_the_results": {"notes": ["The plasma frequency is 4.88 eV in the ab plane and 4.40 along c, with a root mean square of 4.72. On their own k-mesh, these sums have 0.70 states per eV and atom at the Fermi level.", "The resistivity times λ is 9.93 × 10⁻¹⁶ Ω m² in the ab plane and 11.0 along c, with a harmonic mean of 10.3."]}, "run_times": {"this_property": ["r²SCAN single point with band energies, 3 runs (8 atoms, 1,694 k-points, spin-polarised): from 21 s (bands at 75 k-points) to 25 s (bands at 320 k-points) on 16 vCPUs (AMD EPYC), summing to 68 s.", "BoltzTraP2, band interpolation and Boltzmann transport, 2 runs (8 atoms, 16 bands): 8 s (168 irreducible k-points) and 10 s (75 irreducible k-points) on 4 vCPUs (AMD EPYC).", "Together these used 19 vCPU-minutes."]}}